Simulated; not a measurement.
{"formula": "Y2Ru2Sn", "space_group": "Immm", "property": "Mössbauer parameters", "of": {"nucleus": "119Sn"}, "method": {"name": "r²SCAN", "program": "dft", "known_error": "In our tests its isomer shifts missed 27 measured ones by 0.12 mm/s on average, and its splittings were typically a quarter off, and too large for tin(II)."}, "notes": ["The parameters are for atoms at rest. Velocities are for the γ ray of 23.87 keV. The splitting has the sign of eQVzz, for the excited level's tabulated quadrupole moment Q of −132 mb (Stone, IAEA, INDC(NDS)-0833, 2021).", "The isomer shift is against CaSnO₃ or SnO₂, from the density at the nucleus by a straight line that is fitted to the measured shifts of 27 sites. How well it ranks similar crystals hasn't been tested.", "Spin–orbit coupling is left out, which can move the gradients at and beside Sn. In our tests it moved some heavy elements' by next to nothing, and Bi's in Bi₂Se₃ by over half.", "Where the asymmetry is near 1, the signs and Vzz's axis say little."], "structure": {"cell": {"a": 4.367, "b": 5.761, "c": 8.534}, "sites": [["Y", "4i", 0, 0, 0.2913], ["Ru", "4g", 0, 0.2925, 0], ["Sn", "2b", 0, 0.5, 0.5]], "relaxed_in": "r²SCAN", "starting_structure": "a calculated one from the Alexandria database"}, "values": {"sites": {"Sn": {"isomer_shift_mm_per_s": 1.66, "quadrupole_splitting_mm_per_s": -1.57, "Vzz_1e21_V_per_m2": 17.1, "asymmetry": 0.82, "Vzz_axis": "along c"}}}, "ground_state": {"method": "r²SCAN", "program": "dft", "energy_above_hull_meV_per_atom": 46, "magnetic_order": "none"}, "notes_on_the_results": {"notes": ["By Löwdin's projections, Sn's valence shell holds 1.32 s and 2.93 p electrons, of which the p orbital along the axis of Vzz holds 0.93 electrons, and the two across it 1.00 each on average. These counts move charge from anions to cations, so they compare only between sites with like neighbours, and to about 0.03 electron. In our tests an imbalance of under 0.2 electron followed the gradient poorly. In a few test crystals an s electron was worth about +3.6 mm/s of shift, and a p electron −0.4."]}, "run_times": {"this_property": ["r²SCAN single point with electric field gradients (5 atoms, 4,000 k-points): 16 s on 16 vCPUs (Intel Xeon).", "r²SCAN single point with electric field gradients (5 atoms, 1,728 k-points): 22 s on 4 vCPUs (AMD EPYC).", "r²SCAN single point (5 atoms, 864 k-points): 18 s on 4 vCPUs (AMD EPYC).", "Together these used 6.9 vCPU-minutes."]}}